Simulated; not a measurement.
{"formula": "Ca2ZnAsP", "space_group": "Cmc2_1", "property": "elastic stiffness", "method": {"name": "r²SCAN, from the stresses under strains of about 1% with the atoms relaxed, at 0 K", "program": "dft", "known_error": "In our tests of r²SCAN on semiconductors and insulators without moments, the bulk modulus was typically 6% from the measured one (167 crystals), and the shear modulus 4%, mostly too high (57)."}, "notes": ["The constants are the independent ones, in Voigt's notation, with x along a and y in the plane of a and b.", "The first three moduli are a polycrystal's, as Hill's means of Reuss's and Voigt's bounds, and they give the sound speeds and the Debye temperature. The hydrostatic bulk modulus is a single crystal's, in the limit of zero pressure. The minimum conductivity is Cahill's estimate of what vibrations alone would carry in the same solid fully disordered, at high temperature, and isn't the crystal's.", "An elastically stable crystal can still have unstable vibrations.", "The remaining notes are on the crystal's structure and ground state.", "The gap in r²SCAN is typically 20 to 30% too narrow, by our tests."], "values": {"bulk_modulus_GPa": 54.2, "shear_modulus_GPa": 34.6, "young_modulus_GPa": 85.6, "poisson_ratio": 0.24, "elastically_stable": true, "elastic_constants_GPa": {"C11": 134, "C12": 37.9, "C13": 30.8, "C22": 94.9, "C23": 39.1, "C33": 64.1, "C44": 33.6, "C55": 44.2, "C66": 43.3}, "density_g_per_cm3": 3.67, "hydrostatic_bulk_modulus_GPa": 52.0, "bulk_modulus_bounds_GPa": [52.0, 56.5], "shear_modulus_bounds_GPa": [32.7, 36.6], "universal_anisotropy_index": 0.68, "bulk_over_shear_modulus": 1.57, "young_moduli_along_x_y_z_GPa": [114, 68.0, 46.0], "linear_compressibilities_along_x_y_z_per_TPa": [3.64, 4.51, 11.1], "longitudinal_sound_speed_km_per_s": 5.23, "transverse_sound_speed_km_per_s": 3.07, "mean_sound_speed_km_per_s": 3.4, "debye_temperature_K": 358, "minimum_lattice_thermal_conductivity_W_per_m_K": 0.79}, "structure": {"cell": {"a": 4.141, "b": 15.839, "c": 6.933}, "sites": [["Ca", "4a", 0, 0.0289, 0], ["Ca", "4a", 0, 0.1999, 0.3196], ["Zn", "4a", 0, 0.4071, 0.1498], ["As", "4a", 0, 0.1711, 0.7435], ["P", "4a", 0, 0.4391, 0.7925]], "relaxed_in": "r²SCAN", "starting_structure": "a calculated one from the Open Quantum Materials Database"}, "ground_state": {"method": "r²SCAN", "program": "dft", "energy_above_hull_meV_per_atom": 5, "magnetic_order": "none"}, "run_times": {"this_property": ["r²SCAN relaxation in a fixed cell for the elastic constants, 7 runs (10 atoms, 120 k-points): from 13 s to 25 s (both of those: 4 steps) on 16 vCPUs (AMD EPYC), summing to 2.1 min."]}}